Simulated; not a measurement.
{"formula": "Rb3LaHo2Se6", "space_group": "C2/m", "property": "relaxed structure and formation energy", "method": {"name": "r²SCAN+rVV10", "program": "our DFT code"}, "notes": ["A learned potential took the relaxation's first steps, and DFT finished it. No distortion of lower symmetry was looked for, except any that an order of spins or orbitals brings, so the crystal may be unstable against one.", "The hull is built from a list of measured and predicted phases of these elements, in the same method. Most of those were relaxed by a learned potential and then loosely by DFT, which in a few left the potential's cell as it was.", "A label such as Rb1 counts that element's sites, in the structure's order.", "The formation energy is relative to bcc Rb, double hcp La, hcp Ho (taken without spin, though weak 5d moments would lower that metal by about 20 meV per atom in r²SCAN with 4f frozen) and trigonal Se.", "Our list of phases has no other structure of this formula, so none was compared.", "Ho is calculated as trivalent, with its 4f electrons held in the core, so their moment and levels are left out. Its PAW file is pslibrary's, regenerated with an added f projector that was set by agreement with VASP.", "Holding 4f in the core leaves false steps in formation energy from one lanthanide to the next. The energy above the hull mostly cancels these steps. A frozen 4f shell overstates the lanthanides' contraction. In our r²SCAN tests against measured cells, insulators' volumes were typically 2% too large with Pr or Nd and 1 to 2% too small with Dy to Tm, against 0.5% too large with Y, La or Lu.", "The gap in r²SCAN+rVV10 is usually too narrow, but the 4f levels that are left out, above all Pr's and Tb's, can really lie inside a wide gap, and make the real one narrower still."], "structure": {"cell": {"a": 7.378, "b": 12.781, "c": 8.268, "beta": 107.34}, "sites": [["Rb", "2a", 0, 0, 0], ["Rb", "4g", 0, 0.3363, 0], ["La", "2d", 0, 0.5, 0.5], ["Ho", "4h", 0, 0.167, 0.5], ["Se", "4i", 0.2191, 0, 0.6982], ["Se", "8j", 0.24, 0.3265, 0.6993]], "relaxed_in": "r²SCAN+rVV10", "before_relaxation": {"source": "a calculated one from the Alexandria database", "space_group": "C2/m", "cell": {"a": 7.459, "b": 12.921, "c": 8.377, "beta": 107.29}, "sites": [["Rb", "2a", 0, 0, 0], ["Rb", "4g", 0, 0.3352, 0], ["La", "2d", 0, 0.5, 0.5], ["Ho", "4h", 0, 0.1669, 0.5], ["Se", "4i", 0.2197, 0, 0.6965], ["Se", "8j", 0.2387, 0.3271, 0.697]]}}, "values": {"formation_energy_eV_per_atom": -2.047, "energy_above_hull_meV_per_atom": 7, "band_gap_eV": 2.37, "gap_is_direct": false, "least_direct_gap_eV": 2.74, "density_g_per_cm3": 5.35, "volume_Å3_per_atom": 31.01, "magnetic_order_without_4f_moments": "none", "dimensions_of_bonding": 3, "is_polar": false, "nearest_neighbours_Å": {"Ho–Se": 2.88, "La–Se": 3.0, "Rb–Se": 3.35}, "neighbours": {"Rb1": "6 Se (2 at 3.35 and 4 at 3.45 Å) [RbSe₆ octahedron, angles 76 to 104°]", "Rb2": "6 Se (2 at 3.37, 2 at 3.44 and 2 at 3.46 Å) [RbSe₆ octahedron, angles 75 to 105°]", "La": "6 Se at 3.00 Å [LaSe₆ octahedron, angles 85 to 95°]", "Ho": "6 Se at 2.88 Å [HoSe₆ octahedron, angles 84 to 93°]", "Se1": "2 Ho at 2.88 Å, 1 La at 3.00 Å and 3 Rb (1 at 3.35 and 2 at 3.44 Å)", "Se2": "2 Ho at 2.88 Å, 1 La at 3.00 Å and 3 Rb (1 at 3.37, 1 at 3.45 and 1 at 3.46 Å)"}, "lowest_mixture_of_other_formulas": [{"formula": "RbHoSe2", "space_group": "R-3m", "share_of_atoms": 0.667, "formation_energy_eV_per_atom": -2.038, "structure_is_from": "the Materials Project"}, {"formula": "RbLaSe2", "space_group": "R-3m", "share_of_atoms": 0.333, "formation_energy_eV_per_atom": -2.088, "structure_is_from": "the Materials Project"}], "energy_above_that_mixture_meV_per_atom": 7}, "notes_on_the_results": {"notes": ["Through its 6 Se, La shares edges with 6 Ho. Through its 6 Se, Ho shares edges with 3 La and 3 Ho. That count leaves out Rb.", "No moments survive from a start with parallel spins.", "The band gap is indirect, from Γ to the zone-boundary point k = (0, 1, 0). The least direct gap lies at a point near k = (0.5, 0.39, −0.47). Here k is in the reciprocal axes of the conventional cell."], "on_the_method": {"known_error": "On compounds with a large volume per atom in our tests, it missed measured formation enthalpies by 0.06 eV per atom and volumes by 1.7% on average. Its competing phases and elements may have used any of our builds. Put on one zero, their energies agreed within 0.13 meV per atom in nine of ten, but about one magnetic run in fifty ended in another state."}}, "run_times": {"relaxation_and_ground_state": ["The learned potential PET-OMat, first guess at the structure, which DFT may not use (12 atoms): 9 s on 4 vCPUs (AMD EPYC).", "Our DFT code, r²SCAN+rVV10 single point (12 atoms, 3×3×3 k-mesh, spin-polarised): 14 s on 4 vCPUs (AMD EPYC).", "Our DFT code, r²SCAN+rVV10 single point (12 atoms, 108 k-points): 17 s on 16 vCPUs (Intel Xeon).", "Our DFT code, r²SCAN+rVV10 relaxation (12 atoms, 3×3×3 k-mesh, 5 steps): 32 s on 16 vCPUs (Intel Xeon).", "Our DFT code, r²SCAN+rVV10 single point with band energies, 3 runs (12 atoms, 3×3×3 k-mesh): from 11 s (bands at 61 k-points) to 14 s (bands at 77 k-points) on 16 vCPUs (Intel Xeon), summing to 38 s.", "Together these used 25 vCPU-minutes."]}}